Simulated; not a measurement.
{"material": "amorphous SiO₂/largely crystalline HfO₂ with an oxide layer of 50% B and 50% Ce", "family": "dipole layers between amorphous silica and largely crystalline hafnia", "design": {"dopant": "B", "codopant": "Ce", "share": 50}, "added_cations_1e14_per_cm2": {"B": 3.63, "Ce": 3.63}, "method": "Learned potentials made this structure. NEP89 quenched the two films, and PET-MAD relaxed them, and then, with every mass set to 25 u, melted the middle of the stack at 5000 K, held it at 3200 K for 4.5 ps, cooled it to 1400 K in 9 ps and then to 100 K, and relaxed it. r²SCAN at 500 eV (PAW, Γ point, dipole correction) then relaxed it for up to 12 steps, towards 0.12 eV/Å. Atoms tagged 0 stayed where the potentials put them, and those tagged 2 moved as one body. The undoped stacks' and crystalline oxides' values were calculated beforehand in the DFT code, with the same PAW files. A threshold shift is the vacuum step of a blank, which is the same stack with a layer of HfO₂, less this stack's.", "check_against_measurements": "This method missed its check: for six elements, differences between mean shifts were 0.32 V off, where 0.25 was allowed and predicting no change gives 0.44. That supports a large change's direction, and not its size. The other quantities are unchecked. No measured shift was compared for B. No measured shift was compared for Ce.", "limits": "There is no silicon channel, gate metal or fixed charge, and the layer was put at the interface by hand. The potentials have no explicit long-range electrostatics. PET-MAD's energies favour large dipoles more than r²SCAN's do, so it probably exaggerates differences between layers. The slab's free faces can set its gap. The melt's height is fixed by an assumed volume for each oxide, which the added thickness mostly repeats.", "note": "This is one small glass. Its step scatters from glass to glass by 0.6 to 1.2 V, depending on the layer, so only the mean of many is a prediction. A state's shares are as the DFT code divides it among the atoms, and another division would give other shares.", "zero_of_the_shifts": "The blank only adds HfO₂ to HfO₂, which should shift nothing, yet its vacuum step lies 0.26 ± 0.05 V from that of the stack with no layer, for an unknown cause. So the zero of these shifts is unsure by about that much, and those from the blank were mostly more negative than the measured ones.", "threshold_shift_of_all_cells_V": {"mean": -0.518, "standard_error": 0.064, "cells": 124, "mean_from_the_stack_with_no_layer": -0.257}, "r2SCAN": {"vacuum_step_hafnia_less_silica_eV": -1.176, "slab_gap_eV": 1.614, "highest_filled_state_shares": {"O": 0.95, "Si": 0.0, "Hf": 0.04, "Ce": 0.01, "B": 0.0}, "lowest_empty_state_shares": {"O": 0.04, "Si": 0.0, "Hf": 0.0, "Ce": 0.96, "B": 0.0}, "threshold_shift_V": -0.499, "largest_force_left_eV_per_angstrom": 0.072, "dopants": {"B": {"effective_coordination_number": 2.99, "oxygen_bond_angstrom": 1.379, "share_of_its_oxygens_on_Si": 0.42, "share_of_its_oxygens_on_Hf": 0.33}, "Ce": {"effective_coordination_number": 4.84, "oxygen_bond_angstrom": 2.205, "share_of_its_oxygens_on_Si": 0.42, "share_of_its_oxygens_on_Hf": 0.42}}, "Si_O_Si_bridges": 41, "oxygens_on_one_Si": 14, "O_O_bonds": 0}, "structure_from_the_learned_potentials": {"cell_angstrom": [10.5, 10.5, 29.0], "elements": "O O O Si O O O Si Si Si O O O O Si O O O O O O O O O O Si Si O O O Si Si O Si O O Si O O O Si Si Si O Si O O Si O O O O O O O O Si O Si O O Si Si O Si O Si Si O Si O O O Hf O O Hf O O Hf O O O Hf O O Hf Hf Hf O O Hf Hf O O O Hf Hf O O O O O O O Hf O Hf Hf Hf O O O O O O O Hf O O Hf O O Hf O Hf O O O Hf Hf O Hf O O O O O O O O Hf Hf O O Ce O B O O O O Ce O O O B Ce O O O O O Ce B B", "tags": "1001110110101101100000101001101011100010000010100111001000101100001101112212211111121222211122112122221221111212122211112211211111112121122221211111111111111111111111", "positions_angstrom": [[5.787, 8.734, 12.646], [8.244, 7.063, 5.051], [1.873, 1.411, 6.87], [1.513, 3.571, 11.159], [1.128, 5.081, 11.681], [2.588, 6.356, 10.02], [1.326, 9.439, 7.139], [6.341, 5.233, 10.44], [9.647, 2.628, 9.497], [7.905, 9.722, 8.346], [7.393, 4.557, 16.064], [9.821, 8.393, 6.329], [5.924, 6.706, 10.98], [2.355, 2.808, 12.297], [4.308, 3.884, 6.26], [0.556, 10.424, 11.573], [5.035, 4.139, 10.224], [9.495, 9.501, 8.676], [7.973, 9.884, 5.136], [5.726, 4.216, 5.536], [7.394, 2.097, 5.403], [3.8, 10.243, 7.364], [9.81, 1.038, 13.779], [7.485, 3.846, 7.453], [7.187, 5.678, 9.144], [7.238, 3.66, 5.84], [0.405, 1.994, 6.62], [0.283, 2.66, 10.661], [7.031, 4.377, 11.604], [1.698, 5.361, 7.606], [4.044, 5.944, 13.964], [2.68, 9.256, 7.987], [2.503, 3.731, 9.883], [1.744, 9.431, 11.084], [8.37, 1.8, 10.03], [7.784, 0.582, 7.466], [1.443, 4.853, 6.076], [3.001, 4.612, 5.565], [6.155, 2.222, 16.498], [8.394, 4.509, 5.061], [8.338, 4.94, 8.311], [3.43, 1.327, 7.26], [1.965, 6.646, 8.545], [0.536, 7.417, 8.602], [6.323, 7.237, 12.466], [4.382, 4.26, 7.863], [9.326, 4.211, 9.33], [0.031, 8.687, 7.732], [7.431, 8.528, 7.308], [2.177, 9.584, 9.523], [3.931, 6.822, 15.338], [7.899, 7.124, 12.882], [0.649, 3.451, 5.983], [0.347, 5.81, 5.272], [7.075, 10.017, 9.692], [4.195, 2.248, 6.172], [9.213, 5.822, 5.588], [9.158, 5.789, 7.214], [7.268, 3.016, 15.633], [9.852, 1.128, 5.739], [2.923, 6.606, 12.89], [9.807, 10.34, 12.636], [8.248, 0.815, 5.912], [3.086, 7.684, 7.927], [8.273, 8.459, 5.893], [10.147, 2.132, 8.015], [1.989, 6.46, 11.533], [3.928, 3.476, 9.191], [3.798, 1.894, 8.732], [7.443, 0.681, 10.816], [1.238, 7.908, 11.528], [5.544, 6.167, 13.412], [9.275, 0.967, 21.673], [5.352, 9.804, 22.374], [4.903, 9.01, 15.491], [4.078, 2.661, 23.571], [5.551, 6.124, 22.061], [4.552, 7.796, 17.483], [5.986, 2.313, 19.727], [4.777, 2.012, 17.929], [1.782, 2.241, 14.583], [8.306, 8.266, 17.508], [1.587, 4.478, 18.604], [2.971, 7.686, 23.318], [8.132, 0.41, 17.872], [1.183, 4.337, 21.878], [5.445, 2.591, 22.031], [7.905, 0.924, 23.209], [0.514, 6.333, 21.861], [9.965, 8.967, 13.446], [4.908, 4.138, 18.196], [10.053, 3.946, 19.31], [2.731, 4.34, 23.181], [3.532, 9.641, 23.766], [9.129, 3.813, 21.37], [7.4, 6.764, 21.029], [0.113, 2.535, 22.138], [1.941, 1.02, 19.129], [6.15, 8.072, 22.863], [7.0, 5.912, 23.558], [3.937, 4.244, 21.536], [6.465, 4.31, 21.654], [8.236, 3.506, 18.796], [8.865, 9.445, 23.172], [1.277, 8.282, 22.408], [3.412, 4.62, 19.522], [3.91, 4.364, 13.969], [6.922, 0.309, 19.586], [6.586, 4.462, 19.334], [8.126, 7.546, 22.733], [7.429, 6.086, 18.461], [9.274, 2.594, 23.691], [0.187, 9.646, 16.148], [1.6, 2.67, 23.743], [1.701, 6.095, 23.622], [1.255, 0.678, 22.203], [2.636, 6.647, 19.467], [9.871, 9.9, 18.034], [6.772, 2.946, 14.089], [10.21, 5.859, 19.988], [10.362, 9.774, 21.61], [4.005, 7.714, 21.66], [2.977, 9.744, 19.302], [1.604, 0.734, 15.85], [6.289, 10.481, 23.949], [8.637, 7.435, 19.507], [5.698, 9.291, 20.323], [0.582, 2.398, 20.085], [5.102, 5.928, 20.001], [4.107, 8.194, 19.444], [1.052, 6.423, 18.118], [10.48, 8.012, 18.649], [8.037, 4.238, 23.056], [1.503, 7.034, 16.325], [6.568, 0.863, 21.644], [3.301, 2.516, 19.39], [9.666, 7.826, 21.332], [6.799, 2.676, 23.539], [9.43, 5.97, 23.069], [3.955, 0.865, 21.695], [4.156, 5.952, 23.58], [8.305, 6.195, 16.572], [2.83, 1.06, 23.342], [0.575, 1.11, 17.626], [3.105, 9.742, 11.874], [5.457, 3.242, 12.618], [8.734, 2.268, 15.516], [8.245, 7.194, 14.202], [0.436, 10.242, 19.766], [7.817, 0.187, 14.816], [3.081, 1.133, 17.166], [7.331, 7.55, 15.186], [4.397, 10.063, 13.43], [2.378, 9.802, 14.651], [8.417, 10.419, 11.853], [9.419, 6.689, 14.769], [2.654, 2.328, 13.563], [6.89, 9.64, 16.394], [9.901, 5.382, 17.473], [6.156, 1.294, 11.582], [3.921, 1.72, 13.642], [5.587, 0.136, 18.107], [8.433, 9.442, 19.938], [0.88, 8.051, 14.678], [8.778, 1.164, 14.693], [4.437, 7.855, 16.121]]}, "structure_after_r2SCAN": {"cell_angstrom": [10.5, 10.5, 29.0], "elements": "O O O Si O O O Si Si Si O O O O Si O O O O O O O O O O Si Si O O O Si Si O Si O O Si O O O Si Si Si O Si O O Si O O O O O O O O Si O Si O O Si Si O Si O Si Si O Si O O O Hf O O Hf O O Hf O O O Hf O O Hf Hf Hf O O Hf Hf O O O Hf Hf O O O O O O O Hf O Hf Hf Hf O O O O O O O Hf O O Hf O O Hf O Hf O O O Hf Hf O Hf O O O O O O O O Hf Hf O O Ce O B O O O O Ce O O O B Ce O O O O O Ce B B", "tags": "1001110110101101100000101001101011100010000010100111001000101100001101112212211111121222211122112122221221111212122211112211211111112121122221211111111111111111111111", "positions_angstrom": [[5.998, 8.625, 12.713], [8.244, 7.063, 5.051], [1.873, 1.411, 6.87], [1.545, 3.501, 11.21], [1.19, 5.029, 11.713], [2.628, 6.287, 9.984], [1.326, 9.439, 7.139], [6.392, 5.18, 10.436], [9.668, 2.617, 9.499], [7.905, 9.722, 8.346], [7.528, 4.241, 16.092], [9.821, 8.393, 6.329], [5.963, 6.628, 11.027], [2.272, 2.699, 12.383], [4.308, 3.884, 6.26], [0.727, 10.326, 11.644], [5.108, 4.084, 10.213], [9.495, 9.501, 8.676], [7.973, 9.884, 5.136], [5.726, 4.216, 5.536], [7.394, 2.097, 5.403], [3.8, 10.243, 7.364], [10.003, 0.793, 13.856], [7.485, 3.846, 7.453], [7.198, 5.692, 9.138], [7.238, 3.66, 5.84], [0.405, 1.994, 6.62], [0.312, 2.638, 10.647], [7.133, 4.312, 11.556], [1.698, 5.361, 7.606], [4.174, 5.788, 13.931], [2.68, 9.256, 7.987], [2.586, 3.686, 9.981], [1.9, 9.344, 11.113], [8.424, 1.746, 10.04], [7.784, 0.582, 7.466], [1.443, 4.853, 6.076], [3.001, 4.612, 5.565], [6.303, 1.868, 16.435], [8.394, 4.509, 5.061], [8.338, 4.94, 8.311], [3.43, 1.327, 7.26], [1.965, 6.646, 8.545], [0.536, 7.417, 8.602], [6.463, 7.107, 12.498], [4.382, 4.26, 7.863], [9.318, 4.194, 9.329], [0.031, 8.687, 7.732], [7.431, 8.528, 7.308], [2.222, 9.569, 9.537], [4.042, 6.639, 15.312], [8.046, 6.922, 12.859], [0.649, 3.451, 5.983], [0.347, 5.81, 5.272], [7.119, 9.967, 9.722], [4.195, 2.248, 6.172], [9.213, 5.822, 5.588], [9.158, 5.789, 7.214], [7.403, 2.717, 15.609], [9.852, 1.128, 5.739], [3.085, 6.467, 12.839], [9.954, 10.154, 12.66], [8.248, 0.815, 5.912], [3.086, 7.684, 7.927], [8.273, 8.459, 5.893], [10.147, 2.132, 8.015], [2.095, 6.368, 11.517], [3.964, 3.463, 9.2], [3.798, 1.894, 8.732], [7.567, 0.595, 10.842], [1.376, 7.825, 11.546], [5.688, 6.037, 13.441], [9.619, 0.536, 21.651], [5.695, 9.372, 22.352], [5.102, 8.774, 15.479], [4.421, 2.23, 23.549], [5.894, 5.693, 22.039], [4.862, 7.474, 17.439], [6.292, 1.892, 19.703], [5.032, 1.606, 17.943], [1.983, 2.026, 14.681], [8.582, 7.86, 17.487], [1.877, 4.059, 18.55], [3.315, 7.255, 23.296], [8.401, 0.006, 17.844], [1.527, 3.906, 21.856], [5.788, 2.159, 22.009], [8.248, 0.493, 23.187], [0.857, 5.902, 21.839], [10.088, 8.742, 13.414], [5.184, 3.72, 18.194], [10.366, 3.521, 19.295], [3.074, 3.908, 23.158], [3.876, 9.21, 23.744], [9.48, 3.392, 21.344], [7.739, 6.321, 21.008], [0.456, 2.104, 22.116], [2.23, 0.608, 19.125], [6.494, 7.641, 22.841], [7.343, 5.48, 23.536], [4.281, 3.813, 21.513], [6.809, 3.878, 21.632], [8.539, 3.11, 18.781], [9.209, 9.014, 23.149], [1.62, 7.85, 22.386], [3.701, 4.206, 19.515], [4.039, 4.209, 13.902], [7.214, -0.098, 19.568], [6.885, 4.068, 19.301], [8.47, 7.114, 22.71], [7.718, 5.697, 18.442], [9.617, 2.162, 23.669], [0.402, 9.331, 16.125], [1.944, 2.238, 23.721], [2.045, 5.664, 23.6], [1.599, 0.247, 22.181], [2.94, 6.24, 19.398], [10.143, 9.501, 18.049], [6.932, 2.686, 14.06], [10.547, 5.44, 19.946], [10.706, 9.343, 21.588], [4.348, 7.283, 21.638], [3.299, 9.334, 19.3], [1.788, 0.466, 15.87], [6.632, 10.05, 23.927], [8.958, 7.009, 19.487], [6.022, 8.866, 20.285], [0.9, 1.974, 20.074], [5.413, 5.506, 19.982], [4.411, 7.783, 19.43], [1.331, 6.007, 18.047], [10.781, 7.599, 18.595], [8.381, 3.806, 23.034], [1.634, 6.672, 16.231], [6.912, 0.431, 21.622], [3.583, 2.107, 19.404], [10.004, 7.399, 21.3], [7.142, 2.245, 23.517], [9.773, 5.539, 23.046], [4.298, 0.433, 21.673], [4.5, 5.521, 23.558], [8.561, 5.83, 16.55], [3.174, 0.629, 23.32], [0.805, 0.746, 17.665], [3.296, 9.579, 11.865], [5.617, 3.11, 12.59], [8.878, 1.995, 15.557], [8.419, 6.903, 14.176], [0.755, 9.805, 19.747], [8.001, -0.098, 14.83], [3.314, 0.756, 17.158], [7.524, 7.224, 15.191], [4.551, 9.928, 13.468], [2.584, 9.586, 14.627], [8.586, 10.343, 11.846], [9.601, 6.386, 14.695], [2.732, 2.172, 13.568], [7.148, 9.255, 16.394], [10.155, 5.008, 17.418], [6.274, 1.176, 11.614], [4.005, 1.582, 13.498], [5.873, -0.255, 18.085], [8.747, 9.025, 19.893], [1.041, 7.798, 14.633], [8.95, 0.892, 14.744], [4.65, 7.613, 16.096]]}, "run_times": ["melt and quench of 2 cells with the learned potential PET-MAD, 64 runs (166 atoms): 3,548 to 6,232 s each on 4 vCPUs (AMD EPYC, Intel Xeon).", "r²SCAN relaxation, 127 runs (166 atoms): 503 to 9,206 s each on 16 vCPUs (AMD EPYC, Intel Xeon).", "HSE06 single point, 4 runs (166 atoms): 653 to 1,732 s each on 16 vCPUs (AMD EPYC, Intel Xeon)."]}